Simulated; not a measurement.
{"series": "CH2C(O)CHC(CH)O* → CH2C(O)CHCO* + CH*, on the clean faces of conductors", "what_changes": "the face", "about": "These values are gathered from the members' own records, and the series may have further members that aren't given here. A pair of members is compared in the methods that have both. The methods disagree on it if two put it in opposite orders, each by more than any stated margin, and it's otherwise too close to tell if one is within that margin. Signs are counted likewise. A percentage is null where the mean size is within the margin. Agreement between methods doesn't show that they're right.", "quantities": [{"quantity": "the reaction's energy, in eV", "methods_and_checks": ["Plane-wave PAW DFT. rev-vdW-DF2 made the structures and vibrations, from starts that learned potentials proposed, and r²SCAN+rVV10, optB88-vdW and RPBE are single points on those structures. optB88-vdW is close kin to rev-vdW-DF2, so their agreement shows little, and RPBE has no dispersion, so it binds large fragments too weakly. A star marks what is adsorbed. Each fragment is alone in its cell on a clean face, where a film that grows is crowded and rough. Energies are electronic, with no zero-point energy unless they say so. Against 9 binding energies of H, O and small molecules on Ru, Rh and Ir, derived from measurements, the mean absolute error was 0.33 eV (29% of the mean size) in rev-vdW-DF2, 0.49 (43%) in r²SCAN+rVV10, 0.33 (29%) in optB88-vdW and 0.29 (25%) in RPBE. In rev-vdW-DF2, all of them were too strong. RPBE's error is mostly that of NH₃ and two alkanes, which it binds too weakly or not at all. In rev-vdW-DF2, 7 differences between them of over 0.2 eV (0.61 on average) were 25% off, and 100% had the right sign. So rev-vdW-DF2 missed our pass mark (0.2 eV and 25%, with differences under 50% off and 85% right in sign). Trends between faces are barely tested. No measured case had a halogen, a precursor or a large ligand, or was on Mo or a compound."], "members": [{"member": "Pt(111)", "rev-vdW-DF2": -0.7, "r²SCAN+rVV10": -0.83, "optB88-vdW": -0.67, "RPBE": -0.7}, {"member": "Rh(111)", "rev-vdW-DF2": -0.68, "r²SCAN+rVV10": -0.86, "optB88-vdW": -0.59, "RPBE": -0.45}], "agreement": {"margin": 0.05, "all methods but RPBE": {"on_each_member's_sign": {"agree": 2, "disagree": 0}, "on_each_pair's_order": {"agree": 0, "disagree": 0, "too_close_to_tell": 1}}, "all methods": {"on_each_member's_sign": {"agree": 2, "disagree": 0}, "on_each_pair's_order": {"agree": 0, "disagree": 0, "too_close_to_tell": 1}}, "r²SCAN+rVV10 against rev-vdW-DF2": {"on_each_member's_sign": {"agree": 2, "disagree": 0}, "on_each_pair's_order": {"agree": 0, "disagree": 0, "too_close_to_tell": 1}, "mean_difference": -0.155, "mean_absolute_difference_as_percent_of_the_mean_size": 22.5, "mean_absolute_difference_in_changes_between_members_as_percent_of_their_mean_size": null}, "optB88-vdW against rev-vdW-DF2": {"on_each_member's_sign": {"agree": 2, "disagree": 0}, "on_each_pair's_order": {"agree": 0, "disagree": 0, "too_close_to_tell": 1}, "mean_difference": 0.06, "mean_absolute_difference_as_percent_of_the_mean_size": 8.7, "mean_absolute_difference_in_changes_between_members_as_percent_of_their_mean_size": null}, "RPBE against rev-vdW-DF2": {"on_each_member's_sign": {"agree": 2, "disagree": 0}, "on_each_pair's_order": {"agree": 0, "disagree": 0, "too_close_to_tell": 1}, "mean_difference": 0.115, "mean_absolute_difference_as_percent_of_the_mean_size": 16.7, "mean_absolute_difference_in_changes_between_members_as_percent_of_their_mean_size": null}}}, {"quantity": "the barrier, as the rise from the reactants to the highest of them, the top and the products, in eV", "methods_and_checks": ["Plane-wave PAW DFT. rev-vdW-DF2 made the structures and vibrations, from starts that learned potentials proposed, and r²SCAN+rVV10, optB88-vdW and RPBE are single points on those structures. optB88-vdW is close kin to rev-vdW-DF2, so their agreement shows little, and RPBE has no dispersion, so it binds large fragments too weakly. A star marks what is adsorbed. Each fragment is alone in its cell on a clean face, where a film that grows is crowded and rough. Energies are electronic, with no zero-point energy unless they say so. Against 15 barriers of small molecules on Ru, Rh, Ir and NiAl, derived from measurements (three are those of functionals that match molecular beams, one of them RPBE), the mean absolute error was 0.41 eV (46% of the mean size) in rev-vdW-DF2, 0.50 (55%) in r²SCAN+rVV10, 0.35 (39%) in optB88-vdW and 0.16 (18%) in RPBE. On average rev-vdW-DF2 put the 7 from the gas 0.56 eV (77%) too low, the 5 splittings on the surface 0.29 eV (31%) too low and the 3 recombinations 0.28 eV (22%) too high. In rev-vdW-DF2, 29 differences between them of over 0.2 eV (0.87 on average) were 58% off, and 86% had the right sign. So rev-vdW-DF2 missed our pass mark (0.2 eV and 25%, with differences under 50% off and 85% right in sign). RPBE met it. Trends between faces are barely tested. No measured case had a halogen, a precursor or a large ligand, or was on Mo or a silicide."], "members": [{"member": "Pt(111)", "rev-vdW-DF2": 0.82, "r²SCAN+rVV10": 0.81, "optB88-vdW": 0.91, "RPBE": 0.93}, {"member": "Rh(111)", "rev-vdW-DF2": 0.52, "r²SCAN+rVV10": 0.52, "optB88-vdW": 0.6, "RPBE": 0.65}], "agreement": {"margin": 0.05, "all methods but RPBE": {"on_each_member's_sign": {"agree": 2, "disagree": 0}, "on_each_pair's_order": {"agree": 1, "disagree": 0}}, "all methods": {"on_each_member's_sign": {"agree": 2, "disagree": 0}, "on_each_pair's_order": {"agree": 1, "disagree": 0}}, "r²SCAN+rVV10 against rev-vdW-DF2": {"on_each_member's_sign": {"agree": 2, "disagree": 0}, "on_each_pair's_order": {"agree": 1, "disagree": 0}, "mean_difference": -0.005, "mean_absolute_difference_as_percent_of_the_mean_size": 0.7, "mean_absolute_difference_in_changes_between_members_as_percent_of_their_mean_size": 3.3}, "optB88-vdW against rev-vdW-DF2": {"on_each_member's_sign": {"agree": 2, "disagree": 0}, "on_each_pair's_order": {"agree": 1, "disagree": 0}, "mean_difference": 0.085, "mean_absolute_difference_as_percent_of_the_mean_size": 12.7, "mean_absolute_difference_in_changes_between_members_as_percent_of_their_mean_size": 3.3}, "RPBE against rev-vdW-DF2": {"on_each_member's_sign": {"agree": 2, "disagree": 0}, "on_each_pair's_order": {"agree": 1, "disagree": 0}, "mean_difference": 0.12, "mean_absolute_difference_as_percent_of_the_mean_size": 17.9, "mean_absolute_difference_in_changes_between_members_as_percent_of_their_mean_size": 6.7}}}]}